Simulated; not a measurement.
{"formula": "SrLa2Au", "space_group": "P4mm", "property": "magnetic ground state among collinear orders", "method": {"name": "r²SCAN", "program": "dft", "known_error": "On metals with no moment on V to Ni or in an f shell in our tests, it told rightly whether a magnet has a net moment or is an antiferromagnet in 4 of 7, gave moments to 7 of 18 that have no magnetic order, and made weak magnets' moments several times too large. Its competing phases and elements may have used any of our builds. Put on one zero, their energies agreed within 0.13 meV per atom in nine of ten, but about one magnetic run in fifty ended in another state."}, "notes": ["The moments are spins alone, and a site's is that within a sphere whose radius is about 0.4 of its atom's shortest bond.", "A label such as La1 counts that element's sites, in the structure's order.", "The values with spin–orbit coupling rest on a further run, with no atom moved and the spins started along c. All the others leave it out.", "The polarisation is averaged over about 0.1 eV.", "r²SCAN can give a metal moments that are too large, or that the real one lacks, and can choose the wrong order."], "caution": "Some of these results are doubtful; see the notes after them.", "values": {"magnetic_order": "ferromagnetic", "kind_of_order_is_decided_in_this_method": true, "net_moment_μB_per_formula_unit": 1.38, "magnetisation_T": 0.11, "site_moments_μB": {"La1": 0.17, "La2": 0.5}, "spin_polarisation_at_fermi_level_percent": 4, "with_spin_orbit": {"sizes_of_spin_moments_μB": {"La": {"from": 0.17, "to": 0.51}}, "net_spin_moment_μB_per_formula_unit": 1.4}, "without_it_on_the_same_k_points": {"sizes_of_spin_moments_μB": {"La": {"from": 0.17, "to": 0.5}}, "net_spin_moment_μB_per_formula_unit": 1.37}, "list_of_orders": [{"order": "parallel spins", "energy_meV_per_magnetic_atom": 0}, {"order": "spins opposed in none of the La2–La2 pairs at 3.83 Å and all at 9.62 Å", "energy_meV_per_magnetic_atom": 7.7}, {"order": "spins opposed in half of the La2–La2 pairs at 3.83 Å and half at 9.62 Å (0.2 μB on only half of the La)", "energy_meV_per_magnetic_atom": 18.2}, {"order": "no moments", "energy_meV_per_magnetic_atom": 50}]}, "structure": {"cell": {"a": 3.83, "c": 9.638}, "sites": [["Sr", "1a", 0, 0, 0], ["La", "1a", 0, 0, 0.3811], ["La", "1b", 0.5, 0.5, 0.649], ["Au", "1b", 0.5, 0.5, 0.2097]], "relaxed_in": "r²SCAN", "starting_structure": "a calculated one from the Alexandria database"}, "ground_state": {"method": "r²SCAN", "program": "dft", "energy_above_hull_meV_per_atom": 89}, "notes_on_the_results": {"notes": ["By their coarse meshes of k-points, the list's energies can be several meV off.", "This is the lowest state found from eight collinear starts. The list's distances and energies, per magnetic atom, are from rougher runs with fewer k-points, on the structure relaxed from parallel spins. With the two compared states relaxed and with the full k-points, the best other state lies 9.3 meV per magnetic atom higher. The atoms that count as magnetic here are half of the La."]}}